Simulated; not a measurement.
{"formula": "Nb2PdS5", "space_group": "C2/m", "property": "Seebeck coefficient against doping and temperature", "of": {"carriers": "holes"}, "method": {"name": "Boltzmann equation at a constant relaxation time, on r²SCAN's bands with spin–orbit coupling", "program": "The DFT code and BoltzTraP2 26.3.1", "known_error": "In our tests on six undoped semimetals at 300 K, it had the wrong sign in four, and missed the measured coefficients by 9 to 177 μV/K. Our only test on a doped crystal whose bands overlap by over 0.1 eV in r²SCAN was Cu₃SbSe₄, which is really a semiconductor, and there it missed measured coefficients by up to 340 μV/K. Our checks add no k-points between the lines that a note describes, so a value can occasionally be off by several times what they show, above all where many bands cross near an edge, as in a supercell."}, "notes": ["Each mass is that of one parabolic band with as many holes and the same conductivity or Seebeck coefficient. Those are of the holes alone, and count the undoped crystal's own among them.", "The values without an axis are for grains of all orientations side by side. In so low a symmetry the axes are the conductivity's principal ones, which are found anew at each doping and temperature.", "While one sign of carrier conducts, the coefficient depends on how the relaxation time changes with energy, and not on its length. The second set of values has scattering in proportion to the density of states, which in doped crystals missed measurements by more, nearly always falling short, and sometimes had the wrong sign. Among undoped semimetals it had the measured sign in CoSi, NbP, NbAs and TaAs, but on r²SCAN's bands not in Fe₂VAl.", "Doping only moves the Fermi level in the static crystal's bands, which is crude at 10²¹ per cm³. Phonon drag and polarons are left out, and whether the crystal can be so doped or so heated isn't calculated."], "caution": "Some of these results are doubtful; see the notes after them.", "structure": {"cell": {"a": 12.414, "b": 3.305, "c": 15.937, "beta": 109.68}, "sites": [["Pd", "2a", 0, 0, 0], ["Pd", "2c", 0, 0, 0.5], ["Nb", "4i", 0.141, 0, 0.3745], ["Nb", "4i", 0.4345, 0, 0.8185], ["S", "4i", 0.0853, 0, 0.8896], ["S", "4i", 0.1693, 0, 0.1222], ["S", "4i", 0.2582, 0, 0.688], ["S", "4i", 0.3555, 0, 0.4986], ["S", "4i", 0.4873, 0, 0.3045]], "relaxed_in": "r²SCAN", "starting_structure": "a calculated one from the Materials Project"}, "values": {"net_doping_per_cm3": [1e+18, 1e+19, 1e+20, 1e+21], "seebeck_coefficient_microvolt_per_K": {"300 K": [9, 9, 12, 20], "600 K": [-9, -9, -6, 14], "900 K": [-19, -19, -16, 8]}, "seebeck_coefficient_with_scattering_by_density_of_states_microvolt_per_K": {"300 K": [-87, -87, -88, -18], "600 K": [-57, -57, -59, -44], "900 K": [-47, -47, -48, -46]}, "seebeck_coefficient_by_axis_microvolt_per_K": {"best conducting": {"300 K": [-13, -13, -11, 38], "600 K": [-38, -38, -37, 39], "900 K": [-49, -49, -48, 35]}, "second": {"300 K": [32, 32, 35, -6], "600 K": [17, 18, 21, -26], "900 K": [2, 2, 6, -38]}, "third": {"300 K": [15, 16, 22, 37], "600 K": [21, 22, 25, 47], "900 K": [46, 46, 48, 63]}}, "conductivity_over_relaxation_time_1e18_per_ohm_m_s": {"300 K": [20, 20, 20, 24], "600 K": [23, 23, 23, 24], "900 K": [26, 26, 26, 26]}, "conductivity_over_relaxation_time_by_axis_1e18_per_ohm_m_s": {"best conducting": {"300 K": [29, 29, 29, 37], "600 K": [33, 33, 33, 37], "900 K": [37, 37, 37, 40]}, "second": {"300 K": [27, 27, 27, 28], "600 K": [31, 31, 31, 29], "900 K": [36, 36, 36, 32]}, "third": {"300 K": [4.1, 4.1, 4.2, 5.6], "600 K": [5.1, 5.1, 5.1, 6.0], "900 K": [5.5, 5.6, 5.6, 6.6]}}, "undoped_seebeck_coefficient_microvolt_per_K": {"300 K": 9, "600 K": -9, "900 K": -19}, "undoped_seebeck_coefficient_with_scattering_by_density_of_states_microvolt_per_K": {"300 K": -87, "600 K": -57, "900 K": -47}, "undoped_seebeck_coefficient_by_axis_microvolt_per_K": {"best conducting": {"300 K": -13, "600 K": -38, "900 K": -49}, "second": {"300 K": 32, "600 K": 17, "900 K": 2}, "third": {"300 K": 15, "600 K": 21, "900 K": 46}}, "undoped_conductivity_over_relaxation_time_1e18_per_ohm_m_s": {"300 K": 20, "600 K": 23, "900 K": 26}, "undoped_conductivity_over_relaxation_time_by_axis_1e18_per_ohm_m_s": {"best conducting": {"300 K": 29, "600 K": 33, "900 K": 37}, "second": {"300 K": 27, "600 K": 31, "900 K": 36}, "third": {"300 K": 4.1, "600 K": 5.1, "900 K": 5.5}}, "undoped_carriers_of_each_sign_per_cm3": {"300 K": 5e+20, "600 K": 6.3e+20, "900 K": 7.9e+20}, "fermi_level_below_the_valence_band_top_eV": {"300 K": [0.02, 0.02, 0.02, 0.07], "600 K": [0.0, 0.0, 0.01, 0.07], "900 K": [-0.02, -0.02, -0.01, 0.06]}, "conductivity_mass_in_electron_masses": {"300 K": [3.2, 3.2, 3.2, 3.4], "600 K": [3.5, 3.5, 3.5, 3.6], "900 K": [3.7, 3.7, 3.7, 3.7]}, "seebeck_mass_in_electron_masses": {"300 K": [4.5, 4.5, 4.4, 3.3], "600 K": [3.2, 3.2, 3.2, 2.7], "900 K": [2.8, 2.8, 2.7, 2.6]}, "highest_power_factor_over_relaxation_time_1e10_W_per_m_K2_s": {"300 K": 0.99, "600 K": 0.45, "900 K": 0.15}, "doping_at_that_power_factor_per_cm3": {"300 K": 9e+20, "600 K": 1e+21, "900 K": 1e+21}, "seebeck_coefficient_at_that_power_factor_microvolt_per_K": {"300 K": 21, "600 K": 14, "900 K": 8}, "overlap_of_these_bands_eV": 0.32}, "ground_state": {"method": "r²SCAN", "program": "dft", "energy_above_hull_meV_per_atom": 2, "magnetic_order": "none"}, "notes_on_the_results": {"notes": ["The undoped crystal's own electrons and holes change the coefficient by 10 μV/K or more up to 10²¹ per cm³ at 300 K, up to 10²¹ at 600 K and up to 10²¹ at 900 K, and the second set's often at heavier doping and lower temperature too. Those values, of which some even have their sign reversed, hang on the overlap, and on giving electrons and holes the same relaxation time. r²SCAN can close a real gap.", "The bands have an overlap of 0.32 eV, against an overlap of 0.34 eV without spin–orbit coupling. A narrow gap or an overlap can change much with the method, and these results with it.", "The sums count the calculated bands' states within 1.2 eV of the band edges, with BoltzTraP2's limit on the Fermi function's argument (fd._FD_XMAX) set to 60. For the second set, our script finds the mean squared velocity at each energy in bins of 0.005 meV, on up to eight randomly shifted k-meshes.", "BoltzTraP2 interpolated the bands from 3,790 k-points that symmetry leaves distinct, and misses further points near the edges by about 1 meV. The crystal's lattice planes lie up to 15.0 Å apart, so each k-point near a band edge was put on a line of 16 across the zone, at right angles to those planes. As a check, the sums were repeated with lines of half as many, and with a Fourier series that is smoother from one line to the next, and on a coarser mesh of the interpolated bands, each time with other random shifts. That changes the given tables of Seebeck coefficients and conductivities by 1% or less, with a coefficient's size taken as at least 86 μV/K and at most 500.", "If the real crystal has a gap, even HSE06 may leave it too narrow or closed, since the structure was relaxed without one, which can move the bonds that set it.", "The undoped values hang on the overlap, and the coefficient above all on the assumption that electrons and holes have the same relaxation time. At 300 K the two sets disagree even in its sign, so the bands alone don't settle it.", "The highest power factor is sought among the dopings of 10¹⁷ to 10²¹ per cm³ that give the coefficient the carriers' own sign, and leave the Fermi level within 0.5 eV of the overlap. At 600 and 900 K it is still rising at one of those limits. At 300, 600 and 900 K its coefficient is under 100 μV/K in size, so the carriers' own conduction of heat would leave a poor thermoelectric."]}, "run_times": {"this_property": ["r²SCAN+SOC single point with band energies, 17 runs (16 atoms, 216 k-points): from 5.2 min (bands at 43 k-points) to 20 min (bands at 249 k-points) on 16 vCPUs, summing to 3.1 h.", "BoltzTraP2, band interpolation and Boltzmann transport, 2 runs (16 atoms, 12 bands, 3,790 irreducible k-points): 3.4 to 3.8 min each on 16 vCPUs.", "BoltzTraP2, band interpolation and Boltzmann transport, 2 runs (16 atoms, 12 bands): 27 s (1,902 irreducible k-points) and 2.4 min (3,790 irreducible k-points) on 4 vCPUs (Intel Xeon).", "Together these used 52 vCPU-hours."]}}